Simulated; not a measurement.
{"formula": "BaCuScTe2Se", "space_group": "Cmcm", "property": "point defect", "of": {"defect": "Zr on Sc's site"}, "method": {"name": "HSE06 supercell at one k-point, with the atoms held where r²SCAN+rVV10 left them after a search in PBEsol, and corrected for its size", "program": "VASP 6.6.1, with our DFT code for the band gap and the permittivities, our DFT code for the step to the valence-band top, and pydefect 0.10.1 for the correction", "known_error": "Twenty donors' levels were 0.13 eV from measured ones on average, but the eight deeper than 0.1 eV were 0.3 off and the worst 1.2. Any check of this hybrid's levels against measurement, here or in the notes, used r²SCAN's step from the supercell's highest filled level to the valence-band top. None was repeated with the hybrid's own step, which is used here. That step is calculated in our DFT code, and is taken to be the same in VASP."}, "notes": ["Charges from +1 to −1 were calculated, in a supercell of 48 atoms whose images lie 9.6 Å apart. There, at one mean-value k-point, away from Γ, VASP relaxed ten defect structures with PBEsol, and then, with r²SCAN+rVV10, the best at each charge that the defect held. A relaxation stops, often at its first step in the second functional, once it is predicted to gain under 4 meV more in the first or 8 meV in the second, and that gain is counted. One that runs out of steps may have up to 50 meV left. The size correction (after Kumagai and Oba) uses a static permittivity of 15 to 25 by axis.", "Only the nearest neighbours are listed, so longer bonds may be left out.", "The remaining notes are on the crystal's structure and ground state.", "r²SCAN+rVV10 puts Cu's and Ag's filled d levels too high, so such a compound's gap is typically 0.6 to 1.1 eV too narrow, and can close.", "With spin–orbit coupling a gap in r²SCAN+rVV10 is usually too narrow, so it needn't be nearer the real one than the gap without."], "caution": "Some of these results are doubtful; see the notes after them.", "structure": {"cell": {"a": 4.225, "b": 14.522, "c": 10.556}, "sites": [["Ba", "4c", 0, 0.2656, 0.25], ["Cu", "4c", 0, 0.5277, 0.25], ["Sc", "4a", 0, 0, 0], ["Te", "8f", 0, 0.3652, 0.5535], ["Se", "4c", 0, 0.9393, 0.25]], "relaxed_in": "r²SCAN+rVV10", "starting_structure": "a calculated one from the Open Quantum Materials Database"}, "values": {"host_band_gap_eV": 1.01, "stable_charges": [1, 0], "further_charges_may_be_stable": true, "transition_levels": [{"charges": "+1/0", "above_valence_band_eV": 0.75, "below_conduction_band_eV": 0.27}]}, "ground_state": {"method": "r²SCAN+rVV10", "program": "our DFT code", "energy_above_hull_meV_per_atom": 4, "magnetic_order": "none"}, "notes_on_the_results": {"notes": ["VASP then ran HSE06 on three of the defect's structures and on the perfect cell, with the atoms held. Those are the states that were stable in r²SCAN or might become so, with any other spin that lay lowest in PBEsol but that neither of the two could hold, and the hybrid hasn't tested any other charge. The valence-band top is the perfect cell's highest level, moved by HSE06's own step from its k-point to the true top, and the gap of 1.0 eV is HSE06's by our DFT code. These values leave out spin–orbit coupling, which narrows the ground state's gap by 0.14 eV. The step from the perfect cell's highest filled level to the valence-band top is 0.36 eV, by two HSE06 runs in our DFT code on r²SCAN+rVV10's structures: the perfect supercell at its one k-point, and the crystal's own cell on a k-mesh. Having only one k-point shifts that level, usually downwards through the exact exchange, and counting the step from it cancels that error.", "As the Fermi level rises through the gap, the defect's charge goes from +1 to 0. (+1/0) lies 0.75 eV above the valence-band top and 0.27 eV below the conduction-band bottom. No negative state was found to be stable in the gap (though the crossing (0/−1) lies only 0.34 eV inside the conduction band).", "Counting from the valence-band top, the study from r²SCAN+rVV10's energies, in the same gap, has (+1/0) at 0.78 eV.", "At a charge of +1, it has 2 Se at 2.77 Å, 4 Te at 2.92 Å and 2 Cu at 3.36 Å, where Sc had 2 Se at 2.78 Å, 4 Te at 2.93 Å and 2 Cu at 3.40 Å. At a charge of 0, with one unpaired electron and 72% of the atoms' spin on one Zr, it has 2 Se at 2.77 Å, 4 Te at 2.96 Å and 2 Cu at 3.36 Å, where Sc had 2 Se at 2.78 Å, 4 Te at 2.93 Å and 2 Cu at 3.40 Å.", "Where Zr has a partly filled d or f shell, its levels are less sure, since its structures and spins come from semilocal functionals, and a hybrid too can misplace such a shell. At a charge of −1 the extra electrons spread widely from each of the search's usual starting structures that settled in PBEsol, whose conduction band lies too low. So four distorted starting structures were relaxed again at a k-point where that band lies 0.43 eV higher. None gave a settled structure with those electrons localised in the gap. A DX centre isn't ruled out."]}, "run_times": {"this_property": ["Our DFT code, r²SCAN single point, 2 runs (12 atoms): 16 s (48 k-points) and 30 s (144 k-points) on 4 vCPUs (AMD EPYC).", "Our DFT code, r²SCAN single point with band energies (12 atoms, 96 k-points, bands at 99 k-points): 16 s on 16 vCPUs (AMD EPYC).", "Our DFT code, r²SCAN single point with band energies (12 atoms, 96 k-points, bands at 8 k-points): 22 s on 4 vCPUs (AMD EPYC).", "Our DFT code, HSE06 single point with band energies (12 atoms, 81 k-points, bands at 1 k-point): 3.4 min on 16 vCPUs (AMD EPYC).", "Our DFT code, HSE06 single point (12 atoms, 81 k-points): 3.7 min on 16 vCPUs (AMD EPYC).", "Our DFT code, r²SCAN single point with band energies (12 atoms, 81 k-points, bands at 4 k-points): 14 s on 4 vCPUs (Intel Xeon).", "Our DFT code, r²SCAN DFPT Γ-point phonons, permittivity and Born charges with their ground state (12 atoms, 96 k-points, 324-point k-mesh for the density and further k-points of its own for the field's response): 3.1 min on 16 vCPUs (AMD EPYC).", "pydefect, finite-size charge corrections, 13 runs: 2 to 3 s each on 4 vCPUs (AMD EPYC), summing to 29 s.", "Our DFT code, HSE06 single point of the perfect supercell for the step to the valence-band top (48 atoms, 1 k-point): 83 s on 16 vCPUs (Intel Xeon).", "Our DFT code, HSE06 single point with band edges for the step to the valence-band top (12 atoms, 72 k-points): 87 s on 16 vCPUs (Intel Xeon).", "Its runs, timed or not, include those on the perfect crystal, and the semilocal search for the defect's structures."]}}